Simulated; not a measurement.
{"material": "amorphous Y₀.₈Nb₀.₂O₁.₇ on GaN", "family": "amorphous insulators on GaN and silicon carbide", "design": {"channel": "GaN", "host": "Y", "guest": "Nb", "share": 0.2, "nitrogen": 0}, "what": "one cell of amorphous Y₀.₈Nb₀.₂O₁.₇", "formula": "Nb7Y29O61", "method": "Quenched from the melt with the learned potential PET-MAD, which also gave the vibrations, and relaxed with its cell in r²SCAN (our DFT code). The gap with vibrations is from one snapshot, so its difference from the gap at rest is noisy. A gap is at Γ. It passes over one filled level for every 20 anions, and up to as many empty ones that are spread over fewer than ten atoms. The optical permittivity is from r²SCAN in VASP.", "check_against_measurements": {"summary": "Barriers for holes were compared with 18 photoemission values from three groups, mostly of simple oxides on GaN. A change of insulator within one group's values was 0.63 eV off, against 1.03 eV for predicting no change, but among the metal oxides alone it was hardly better than predicting no change. Barriers for electrons failed the same check (1.6 eV off, no better than no change), and oxynitrides, the interface's own dipole and the other properties are unchecked.", "properties": {"barrier for holes": {"bar": "missed, with an error in a change of 0.63 eV, where 0.5 was allowed and predicting no change gives 1.03", "least_change_taken_as_resolved": "0.65 eV"}}, "failed": {"barrier for electrons": "an error in a change of 1.63 eV, against a bar of 0.50 and 1.60 for predicting no change"}}, "known_limit": "Against 12 measured cases on GaN and SiC, ten of this method's conduction edges were within about 0.8 eV, as often high as low. MgO's was about 3 eV too low, and that of an oxide of Al and Ti 1.5 eV too high. So a change in the barrier for electrons between insulators was no better than predicting none.", "caveats": ["By our own rule, a cell is partly crystallised if its cations' strongest Bragg peak is over half a perfect crystal's. Glassy ones have 0.15 to 0.4 of it, and some lie between.", "The hybrid's gaps of these glasses can miss those of real films by about 2 eV either way. Silica's is 9.9 eV against a measured 8.9 (Afanas'ev and Stesmans, 2000), and MgO's barriers on GaN are 2.3 eV for holes and 0.1 for electrons, against a measured 1.2 and 2.8 (Supardan and colleagues, 2019)."], "quench_ps": 13.8, "partly_crystallised": true, "density_g_cm3": 5.17, "optical_permittivity_zz": 4.122, "gap_ev": {"r2scan": 3.643, "hse06": 4.709, "dielectric_dependent_pbe0": 5.411, "dielectric_dependent_pbe0_with_vibrations": 5.377}, "cations": {"Nb": {"anions_around": 5.714, "median_bond_angstrom": 1.983}, "Y": {"anions_around": 6.655, "median_bond_angstrom": 2.302}}, "largest_force_left_ev_angstrom": 0.042, "structure_from_learned_potential": {"lattice_angstrom": [[11.051, 0.0, 0.0], [0.0, 11.051, 0.0], [0.0, 0.0, 11.051]], "sites_fractional": [["O", 0.9815, 0.3167, 0.9183], ["Y", 0.6611, 0.9837, 0.3931], ["O", 0.0935, 0.7816, 0.384], ["O", 0.8286, 0.1016, 0.3657], ["Y", 0.9909, 0.4715, 0.0557], ["Y", 0.6143, 0.9662, 0.7275], ["O", 0.4245, 0.6042, 0.0606], ["Y", 0.4437, 0.6973, 0.8778], ["O", 0.7039, 0.3072, 0.3383], ["O", 0.7359, 0.8041, 0.0646], ["Y", 0.6358, 0.9674, 0.0521], ["O", 0.1752, 0.3627, 0.1164], ["O", 0.7712, 0.83, 0.7344], ["O", 0.1622, 0.3778, 0.3706], ["O", 0.3131, 0.409, 0.9216], ["Y", 0.9666, 0.9374, 0.3852], ["Y", 0.4866, 0.2121, 0.2282], ["Y", 0.4542, 0.718, 0.2272], ["O", 0.457, 0.0796, 0.7034], ["Y", 0.9467, 0.9418, 0.7386], ["O", 0.8487, 0.072, 0.097], ["O", 0.4864, 0.0937, 0.4053], ["Y", 0.2925, 0.4656, 0.7237], ["Nb", 0.4393, 0.2818, 0.9231], ["O", 0.275, 0.565, 0.2505], ["O", 0.9803, 0.5824, 0.879], ["O", 0.7936, 0.5712, 0.721], ["O", 0.4406, 0.3633, 0.3605], ["O", 0.6838, 0.0561, 0.8849], ["Y", 0.4448, 0.7063, 0.5678], ["Y", 0.9808, 0.4843, 0.3968], ["O", 0.2622, 0.648, 0.8001], ["Nb", 0.2909, 0.4836, 0.0888], ["O", 0.4571, 0.8355, 0.7338], ["O", 0.4407, 0.5963, 0.3968], ["O", 0.9523, 0.3339, 0.5301], ["O", 0.0831, 0.1037, 0.688], ["O", 0.6197, 0.6067, 0.2268], ["O", 0.452, 0.1376, 0.0218], ["Y", 0.6202, 0.4901, 0.0608], ["Y", 0.1158, 0.7262, 0.8921], ["Y", 0.7897, 0.2188, 0.9143], ["Nb", 0.3528, 0.9743, 0.3931], ["O", 0.1306, 0.8574, 0.7388], ["O", 0.5966, 0.3453, 0.9049], ["O", 0.1681, 0.5918, 0.0392], ["Y", 0.8107, 0.7022, 0.5612], ["O", 0.9657, 0.8611, 0.1875], ["Y", 0.1379, 0.7316, 0.2069], ["Y", 0.7757, 0.2421, 0.5391], ["O", 0.0778, 0.1052, 0.3919], ["O", 0.8068, 0.5664, 0.3953], ["O", 0.9595, 0.0866, 0.884], ["O", 0.9468, 0.8498, 0.9222], ["O", 0.4454, 0.3664, 0.0995], ["O", 0.2637, 0.5822, 0.5404], ["O", 0.3145, 0.1054, 0.2467], ["Y", 0.1318, 0.2321, 0.536], ["Nb", 0.092, 0.1969, 0.8381], ["O", 0.942, 0.3046, 0.2227], ["O", 0.4253, 0.3065, 0.7549], ["O", 0.1603, 0.8534, 0.0382], ["Nb", 0.312, 0.4674, 0.4127], ["O", 0.1016, 0.075, 0.0937], ["O", 0.2395, 0.1316, 0.8865], ["O", 0.7849, 0.8303, 0.3774], ["O", 0.6252, 0.6375, 0.549], ["Nb", 0.7964, 0.2134, 0.2299], ["Y", 0.6284, 0.469, 0.7297], ["O", 0.7958, 0.3083, 0.7353], ["O", 0.9939, 0.5918, 0.2221], ["O", 0.613, 0.3553, 0.5614], ["O", 0.9561, 0.8581, 0.5642], ["O", 0.2997, 0.8629, 0.5253], ["Y", 0.129, 0.2105, 0.2375], ["O", 0.4941, 0.8611, 0.3893], ["Y", 0.946, 0.4492, 0.7225], ["O", 0.4603, 0.5669, 0.7135], ["Y", 0.457, 0.2198, 0.5682], ["O", 0.1255, 0.3329, 0.7299], ["O", 0.6918, 0.0654, 0.575], ["O", 0.2998, 0.8694, 0.2564], ["O", 0.3045, 0.3518, 0.5516], ["Y", 0.6195, 0.4975, 0.4043], ["Y", 0.128, 0.7402, 0.5672], ["Y", 0.798, 0.6911, 0.8953], ["Y", 0.8084, 0.692, 0.2208], ["O", 0.2892, 0.093, 0.5214], ["Nb", 0.9777, 0.9644, 0.0523], ["O", 0.9971, 0.5884, 0.5719], ["O", 0.8087, 0.5513, 0.0583], ["O", 0.7186, 0.2895, 0.0946], ["O", 0.4597, 0.8627, 0.0484], ["Y", 0.2904, 0.9835, 0.6938], ["O", 0.6377, 0.0814, 0.2154], ["Y", 0.3015, 0.9901, 0.0757], ["O", 0.6175, 0.6038, 0.8981]]}, "structure_after_r2scan": {"lattice_angstrom": [[11.319, 0.062, 0.007], [0.062, 10.7, 0.018], [0.007, 0.018, 11.152]], "sites_fractional": [["O", 0.9835, 0.3157, 0.9183], ["Y", 0.6591, 0.9822, 0.3891], ["O", 0.0942, 0.786, 0.3828], ["O", 0.8255, 0.1033, 0.3634], ["Y", 0.9917, 0.4721, 0.0559], ["Y", 0.6182, 0.9654, 0.7251], ["O", 0.4235, 0.6038, 0.0611], ["Y", 0.4456, 0.6979, 0.8808], ["O", 0.6919, 0.3059, 0.3291], ["O", 0.7329, 0.8066, 0.064], ["Y", 0.6247, 0.9677, 0.0478], ["O", 0.1784, 0.3606, 0.1179], ["O", 0.7758, 0.8319, 0.7343], ["O", 0.1616, 0.3809, 0.3751], ["O", 0.3151, 0.4079, 0.9249], ["Y", 0.9608, 0.9391, 0.3842], ["Y", 0.4865, 0.2126, 0.2311], ["Y", 0.4481, 0.7147, 0.2294], ["O", 0.4617, 0.0752, 0.69], ["Y", 0.9475, 0.9404, 0.7377], ["O", 0.8537, 0.0809, 0.0979], ["O", 0.485, 0.0937, 0.4033], ["Y", 0.2934, 0.4659, 0.7277], ["Nb", 0.4449, 0.2828, 0.9237], ["O", 0.2793, 0.5661, 0.2507], ["O", 0.9828, 0.582, 0.8782], ["O", 0.7974, 0.5715, 0.7218], ["O", 0.4351, 0.3582, 0.3674], ["O", 0.6834, 0.0562, 0.8833], ["Y", 0.4458, 0.7057, 0.5709], ["Y", 0.9771, 0.4808, 0.3951], ["O", 0.2691, 0.6503, 0.8111], ["Nb", 0.292, 0.4836, 0.0883], ["O", 0.4587, 0.836, 0.7348], ["O", 0.4407, 0.5953, 0.4007], ["O", 0.952, 0.329, 0.5326], ["O", 0.0758, 0.1063, 0.6901], ["O", 0.6185, 0.6075, 0.2272], ["O", 0.4521, 0.1325, 0.0187], ["Y", 0.6244, 0.492, 0.0603], ["Y", 0.1171, 0.7265, 0.8922], ["Y", 0.7942, 0.2172, 0.9142], ["Nb", 0.353, 0.9739, 0.3929], ["O", 0.1287, 0.8555, 0.7351], ["O", 0.5965, 0.3464, 0.903], ["O", 0.1668, 0.5932, 0.043], ["Y", 0.8115, 0.7023, 0.5607], ["O", 0.9625, 0.8645, 0.1873], ["Y", 0.1346, 0.7329, 0.2075], ["Y", 0.7761, 0.2404, 0.5393], ["O", 0.0764, 0.1043, 0.3949], ["O", 0.8043, 0.562, 0.3963], ["O", 0.9615, 0.0833, 0.8856], ["O", 0.9473, 0.8476, 0.9242], ["O", 0.4479, 0.3661, 0.1005], ["O", 0.2657, 0.5864, 0.5439], ["O", 0.3137, 0.1092, 0.2472], ["Y", 0.1319, 0.2324, 0.5389], ["Nb", 0.0939, 0.1932, 0.8397], ["O", 0.939, 0.3095, 0.2302], ["O", 0.4207, 0.2986, 0.7587], ["O", 0.1528, 0.8586, 0.0398], ["Nb", 0.3107, 0.4691, 0.416], ["O", 0.1003, 0.0847, 0.0916], ["O", 0.2368, 0.1134, 0.8813], ["O", 0.7846, 0.8283, 0.3775], ["O", 0.6266, 0.6379, 0.554], ["Nb", 0.7962, 0.2158, 0.2257], ["Y", 0.6326, 0.4739, 0.727], ["O", 0.7977, 0.3041, 0.7344], ["O", 0.9913, 0.5929, 0.2226], ["O", 0.6147, 0.3544, 0.5613], ["O", 0.9535, 0.8595, 0.5622], ["O", 0.303, 0.8594, 0.5248], ["Y", 0.1282, 0.2117, 0.2425], ["O", 0.4919, 0.8587, 0.3865], ["Y", 0.9471, 0.4466, 0.7214], ["O", 0.4605, 0.5631, 0.7155], ["Y", 0.4567, 0.2239, 0.5634], ["O", 0.1297, 0.3343, 0.7345], ["O", 0.694, 0.0594, 0.57], ["O", 0.2989, 0.8681, 0.2559], ["O", 0.3025, 0.353, 0.555], ["Y", 0.6195, 0.4982, 0.4044], ["Y", 0.1256, 0.7421, 0.5634], ["Y", 0.801, 0.6924, 0.896], ["Y", 0.8059, 0.6922, 0.2193], ["O", 0.2892, 0.094, 0.5196], ["Nb", 0.9811, 0.9676, 0.0509], ["O", 0.9964, 0.5873, 0.5694], ["O", 0.8111, 0.5525, 0.0572], ["O", 0.7264, 0.2979, 0.089], ["O", 0.4533, 0.8627, 0.0448], ["Y", 0.2988, 0.9797, 0.6952], ["O", 0.6373, 0.0794, 0.2113], ["Y", 0.298, 0.9939, 0.0741], ["O", 0.6209, 0.6076, 0.897]]}, "run_times": ["r²SCAN and HSE06 on the channel's crystal in our DFT code (4 atoms): 11 s on 16 vCPUs (Intel Xeon).", "melt, quench and vibrations of the glass with PET-MAD, 6 runs (97 atoms): 916 to 1,839 s each on 4 vCPUs (AMD EPYC, Intel Xeon).", "r²SCAN relaxation of the glass in our DFT code, 6 runs (97 atoms): 87 to 740 s each on 16 vCPUs (AMD EPYC, Intel Xeon).", "levels of the glass in our DFT code, once with HSE06 and twice with dielectric-dependent PBE0, 6 runs (97 atoms): 154 to 542 s each on 16 vCPUs (AMD EPYC, Intel Xeon).", "melt and quench of the insulator on the channel with PET-MAD, 10 runs (285 atoms): 639 to 1,618 s each on 16 vCPUs (AMD EPYC, Intel Xeon).", "r²SCAN relaxation of the stack in our DFT code, 10 runs (375 atoms): 324 to 1,164 s each on 16 vCPUs (AMD EPYC, Intel Xeon)."]}